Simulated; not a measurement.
{"formula": "BaIrPdGa2", "space_group": "P4/nmm", "property": "Bader charges", "method": {"name": "r²SCAN, with Bader's analysis of the density", "program": "our DFT code", "known_error": "In our tests on over 100 crystals, our DFT code's and VASP's mean charges of an element differed by 0.01 e in the median, and by about 0.3 e at most, in perchlorates, where our DFT code's match a calculation with all the electrons."}, "notes": ["Sites are numbered by element in the order of the structure's list, and are given only where an element's atoms differ by 0.05 e or more.", "A Bader charge is not an oxidation state: in a salt it's usually smaller, and in an alloy it also counts how the atoms share the space.", "Our own script averages the atoms' charges, and gives any maximum of the density on a bond between two like atoms of a non-metal or metalloid to those atoms.", "Electrons between the atoms, as in an electride, count as an atom's unless the density has a maximum there.", "The values leave out spin–orbit coupling."], "values": {"mean_charges_e": {"Ba": 1.27, "Ir": -1.33, "Pd": -0.68, "Ga": 0.37}, "charges_of_unlike_sites_e": {"Ga1": 0.46, "Ga2": 0.29}, "mean_basin_volumes_Å3": {"Ba": 23.8, "Ir": 26.7, "Pd": 21.4, "Ga": 15.5}}, "structure": {"origin_choice": 2, "cell": {"a": 4.511, "c": 10.118}, "sites": [["Ba", "2c", 0.25, 0.25, 0.246], ["Ir", "2c", 0.25, 0.25, 0.6212], ["Pd", "2a", 0.75, 0.25, 0], ["Ga", "2b", 0.75, 0.25, 0.5], ["Ga", "2c", 0.25, 0.25, 0.8757]], "relaxed_in": "r²SCAN", "starting_structure": "a calculated one from the Open Quantum Materials Database"}, "ground_state": {"method": "r²SCAN", "program": "our DFT code", "energy_above_hull_meV_per_atom": 75, "magnetic_order": "none"}, "run_times": {"this_property": ["Our DFT code, r²SCAN single point with Bader charges (10 atoms, 432 k-points): 39 s on 4 vCPUs (Intel Xeon)."]}}